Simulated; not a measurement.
{"material": "amorphous Sb₅₇S₄₃", "family": "selector and phase-change alloys", "design": {"base": "Sb", "second": "S", "second_percent": 43, "third": null, "third_percent": 0, "fourth": null, "fourth_percent": 0}, "nominal_atomic_percent": {"S": 43.0, "Sb": 57.0}, "method": "One cell of this glass, which learned potentials quenched from the melt and DFT then relaxed. One cell's values scatter about the glass's. The melts were cooled under a load, which was chosen to bring six trial glasses near their measured densities. So fast a quench leaves more disorder than a real glass has, and the composition may really crystallise or unmix. VASP then calculated the cells in r²SCAN+rVV10 at one k-point, without spin. A cell counts as relaxed if no force is over 0.15 eV/Å. A learned potential proposes how the ions follow a strain or a field, and directions in which it slides are pinned. That can leave one cell's modulus a fifth too high. The moduli are Voigt's averages, an upper bound. Neighbours are counted within 0.4 Å of the sum of their covalent radii but not across four-membered rings, and their means are over the atoms. The mean bond length averages each kind of bond's median. The formation energy is from the elements' crystals and molecules, whose runs had their own cutoff and k-meshes, with no correction. The electrons' responses are plain r²SCAN's. The spectrum is of independent electrons on a finer mesh, with the empty bands raised by HSE06's shift. Tauc's line is fitted where α is 100,000 to 400,000 per cm. The index is at 1550 nm, from that spectrum alone. The index leaves out the defects' absorption, below the Tauc gap or under 0.25 eV in r²SCAN. A nearly gapless cell's index can be a fifth from the others'.", "check_against_measurements": {"summary": "Against measurements on chalcogenide films and glasses, this method's mean error, and its root-mean-square error in a change, were: density 3% low and 4% (32 cases, and 1 with no value); Young's modulus 14% low and 20% (32 cases); index 7% high and 11% (18 cases); dielectric constant κ 4% high and 24% (8 cases, and 2 with no value); Tauc gap 22% low and 29% (27 cases). Over amorphous materials of all sorts, they were 1% high and 2% for 50 bond lengths, and 1% high and 13% for 53 coordination numbers. Between like materials the Tauc gap did no better than predicting no change. There were too few cases to judge dielectric constant κ. No formation energy or thermal conductivity was compared.", "properties": {"density": {"bar": "met", "least_change_taken_as_resolved": "10%"}, "Young's modulus": {"bar": "missed, with an error in a change of 20%, against a bar of 13% and 44% for predicting no change", "least_change_taken_as_resolved": "22%"}, "refractive index": {"bar": "missed, with an error in a change of 11%, against a bar of 3.5% and 22% for predicting no change", "least_change_taken_as_resolved": "13%"}, "mean bond length": {"bar": "missed, with an error in a change of 2.7% among films, against a bar of 2% and 22% for predicting no change", "least_change_taken_as_resolved": "4%"}, "mean coordination number": {"bar": "missed, with an error in a change of 13% (15% among films), against a bar of 10% and 69% for predicting no change", "least_change_taken_as_resolved": "17%"}}, "failed": {"Tauc gap, between like materials": "an error in a change of 29%, against a bar of 9% and 24% for predicting no change"}}, "atoms_in_the_cell": {"S": 42, "Sb": 56}, "density_g_per_cm3": 4.814, "youngs_modulus_gpa": 22.129, "mean_coordination": 2.633, "mean_bond_length_angstrom": 2.648, "formation_energy_ev_per_atom": -0.088, "bulk_modulus_gpa": 18.493, "shear_modulus_gpa": 8.507, "failures": [], "structure_from_the_learned_potential": {"cubic_cell_side_angstrom": 14.046, "positions_angstrom": {"S": [[3.34, 9.66, 6.81], [8.292, 6.84, 3.873], [6.52, 13.645, 1.812], [2.7, 1.036, 5.947], [13.46, 7.707, 0.875], [0.788, 13.045, 2.931], [6.873, 2.217, 11.114], [6.259, 3.078, 2.105], [9.214, 0.63, 5.921], [0.755, 7.112, 9.195], [0.694, 3.862, 10.347], [7.276, 4.738, 6.271], [12.122, 10.893, 2.528], [6.146, 11.982, 7.197], [13.896, 10.657, 7.974], [11.472, 2.512, 9.46], [0.517, 0.385, 8.931], [4.264, 12.275, 4.272], [9.032, 11.192, 11.747], [0.479, 13.941, 13.466], [6.787, 8.336, 7.533], [0.267, 3.429, 6.8], [3.15, 1.187, 0.92], [8.654, 10.104, 5.419], [11.799, 13.224, 10.846], [4.273, 4.114, 12.65], [2.505, 10.904, 12.588], [11.495, 7.823, 8.323], [12.812, 10.501, 12.986], [7.983, 4.576, 13.319], [11.371, 1.879, 13.176], [2.738, 3.556, 3.313], [13.063, 0.116, 5.904], [8.39, 13.59, 9.246], [9.699, 1.654, 2.531], [8.166, 7.896, 10.802], [8.697, 4.698, 9.291], [1.725, 9.913, 3.723], [3.451, 0.684, 11.567], [13.693, 2.784, 1.573], [5.01, 3.609, 8.943], [10.194, 12.954, 0.37]], "Sb": [[9.757, 6.826, 5.949], [5.429, 11.239, 10.639], [1.785, 2.504, 8.524], [7.311, 3.051, 8.034], [12.859, 5.395, 3.797], [13.002, 5.171, 9.125], [5.027, 4.535, 5.28], [10.419, 13.647, 7.804], [11.622, 9.508, 10.162], [9.96, 7.748, 2.304], [8.066, 11.124, 9.395], [7.826, 1.501, 0.95], [7.187, 10.098, 0.38], [9.774, 3.313, 11.082], [6.083, 12.541, 13.392], [10.791, 10.576, 0.464], [4.758, 5.739, 1.377], [10.732, 11.113, 6.277], [5.09, 1.809, 12.989], [2.652, 12.587, 6.176], [1.995, 7.559, 4.428], [1.926, 3.426, 0.983], [0.398, 12.058, 11.843], [6.323, 13.406, 5.184], [6.343, 4.633, 11.336], [12.596, 0.611, 0.912], [4.602, 9.684, 1.747], [4.432, 1.65, 3.003], [3.701, 5.296, 7.705], [6.263, 8.291, 12.359], [11.067, 5.203, 1.538], [0.036, 6.431, 12.875], [7.985, 11.689, 3.55], [0.445, 10.904, 1.722], [7.346, 6.611, 0.449], [0.185, 8.702, 11.081], [4.876, 7.141, 3.953], [1.334, 6.49, 1.872], [3.257, 7.799, 0.049], [0.561, 1.819, 4.95], [4.746, 13.915, 9.623], [11.603, 5.58, 11.646], [5.261, 7.318, 9.111], [10.923, 4.149, 5.595], [5.711, 9.848, 5.914], [9.135, 4.045, 3.334], [10.192, 8.017, 12.164], [11.903, 8.053, 4.436], [12.94, 1.385, 11.216], [3.454, 12.054, 0.494], [3.366, 9.499, 9.278], [2.223, 12.644, 9.155], [14.043, 12.027, 5.105], [9.623, 13.569, 12.007], [10.397, 13.251, 4.232], [13.645, 8.432, 7.224]]}}, "structure_relaxed_by_dft": {"cubic_cell_side_angstrom": 14.122, "positions_angstrom": {"S": [[3.543, 9.864, 6.758], [8.521, 6.939, 3.859], [6.505, 13.768, 1.743], [2.917, 1.302, 6.104], [13.346, 7.351, 0.727], [0.878, 12.701, 2.636], [6.854, 2.319, 10.917], [6.335, 3.144, 1.699], [9.563, 0.608, 6.166], [0.601, 7.357, 9.131], [0.098, 4.049, 10.229], [7.201, 5.064, 6.412], [12.082, 10.635, 3.009], [6.506, 12.081, 7.004], [13.398, 11.337, 8.622], [11.119, 2.208, 9.373], [0.385, 0.551, 8.928], [4.486, 12.596, 4.023], [9.04, 11.296, 11.976], [0.764, 0.113, 12.992], [6.945, 8.532, 7.604], [0.313, 3.654, 6.773], [3.39, 1.163, 0.873], [8.916, 9.958, 5.264], [11.847, 13.217, 11.04], [4.247, 4.078, 12.704], [2.527, 10.776, 12.729], [11.376, 8.304, 8.736], [12.708, 10.995, 13.669], [7.952, 4.578, 13.252], [11.516, 1.806, 13.302], [2.858, 3.654, 3.081], [13.446, 0.245, 5.727], [8.495, 13.664, 9.416], [9.377, 1.508, 3.051], [8.276, 8.143, 10.934], [8.65, 4.794, 9.371], [1.807, 9.776, 3.805], [3.579, 0.694, 11.607], [13.933, 2.054, 1.784], [4.893, 3.758, 8.907], [9.953, 13.122, 0.595]], "Sb": [[9.984, 6.807, 5.898], [5.44, 11.422, 10.564], [1.585, 2.745, 8.679], [7.224, 3.223, 8.043], [12.798, 4.575, 3.73], [12.807, 5.802, 8.888], [5.032, 4.663, 5.311], [10.665, 13.865, 8.235], [11.94, 9.726, 10.744], [10.407, 7.383, 2.241], [8.228, 11.171, 9.588], [8.071, 1.396, 1.012], [7.035, 10.09, 0.443], [9.62, 3.278, 11.117], [6.086, 12.583, 13.525], [10.699, 10.71, 0.895], [4.849, 5.837, 1.361], [10.579, 11.215, 6.592], [5.23, 1.829, 13.051], [3.096, 12.933, 6.096], [1.903, 7.411, 4.366], [1.807, 3.152, 0.872], [0.67, 12.078, 11.71], [6.66, 13.46, 4.987], [6.242, 4.721, 11.343], [12.949, 0.167, 0.477], [4.436, 9.808, 1.841], [4.664, 1.801, 2.94], [3.647, 5.511, 7.689], [6.301, 8.258, 12.459], [10.858, 4.621, 1.583], [13.941, 5.947, 12.815], [8.398, 11.663, 3.5], [0.167, 10.432, 1.82], [7.49, 6.623, 0.415], [0.371, 8.396, 11.325], [4.888, 7.224, 3.95], [1.345, 6.402, 1.691], [3.257, 7.866, 0.061], [0.825, 2.066, 4.938], [4.681, 14.056, 9.56], [11.436, 5.673, 11.454], [5.347, 7.479, 9.087], [10.796, 3.996, 5.755], [5.917, 9.93, 5.848], [8.861, 3.954, 3.611], [10.23, 8.058, 12.427], [12.41, 7.378, 4.344], [12.888, 1.394, 11.154], [3.389, 12.151, 0.455], [3.483, 9.682, 9.194], [2.035, 12.799, 9.165], [0.398, 12.244, 5.051], [9.702, 13.675, 12.238], [10.74, 13.258, 4.477], [12.913, 9.556, 7.118]]}}, "run_times": ["melt and quench on a learned NEP in LAMMPS, and an anneal on PET-MAD-S 1.6, 6 runs (98 to 102 atoms): 1,175 to 1,272 s each on 4 vCPUs (AMD EPYC).", "r²SCAN+rVV10 relaxation in VASP, 6 runs (98 to 102 atoms): 535 to 1,653 s each on 16 vCPUs (AMD EPYC, Intel Xeon).", "r²SCAN response to a field in VASP, with no result, 2 runs: 93 to 10,488 s each on 16 vCPUs (AMD EPYC).", "r²SCAN+rVV10 elastic constants in VASP, 6 runs (98 to 102 atoms): 758 to 1,712 s each on 16 vCPUs (AMD EPYC, Intel Xeon).", "HSE06 levels in VASP, 4 runs (98 to 102 atoms): 199 to 247 s each on 16 vCPUs (AMD EPYC, Intel Xeon).", "r²SCAN optical spectrum in VASP, 4 runs (98 to 102 atoms): 400 to 826 s each on 16 vCPUs (Intel Xeon).", "r²SCAN response to a field in VASP, 2 runs (102 atoms): 2,632 to 3,773 s each on 16 vCPUs (AMD EPYC).", "r²SCAN+rVV10 force constants in VASP, 2 runs (102 atoms): 522 to 708 s each on 16 vCPUs (AMD EPYC)."]}